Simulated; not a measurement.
{"formula": "Ag2Ta4O11", "space_group": "R-3c", "property": "electric field gradients and quadrupole couplings", "method": {"name": "r²SCAN", "program": "dft", "known_error": "In our tests on 74 crystals, 83 quadrupole couplings of various elements lay typically 10% from the measured ones, and within 25% four times in five, though small ones can be far off."}, "notes": ["The gradients are for atoms at rest. Vzz is the tensor's principal value of largest size. A coupling is the size of eQVzz/h, for the isotope's tabulated quadrupole moment Q (Stone, IAEA, INDC(NDS)-0833, 2021). A site's number counts its element's sites in the structure's order.", "Spin–orbit coupling is left out, which can move the gradients at and beside Ta. In our tests it moved some heavy elements' by next to nothing, and Bi's in Bi₂Se₃ by over half.", "The remaining notes are on the crystal's structure and ground state.", "r²SCAN puts Cu's and Ag's filled d levels too high, so such a compound's gap is typically 0.8 to 1.5 eV too narrow, and can close."], "structure": {"cell": {"a": 6.213, "c": 36.957}, "sites": [["Ag", "12c", 0, 0, 0.1707], ["Ta", "6b", 0, 0, 0], ["Ta", "18e", 0.3635, 0, 0.25], ["O", "12c", 0, 0, 0.0932], ["O", "18e", 0.752, 0, 0.25], ["O", "36f", 0.0347, 0.2768, 0.531]], "relaxed_in": "r²SCAN", "starting_structure": "a calculated one from the Materials Project"}, "values": {"sites": {"Ag": {"Vzz_1e21_V_per_m2": 2.12, "asymmetry": 0.0}, "Ta1": {"Vzz_1e21_V_per_m2": -1.7, "asymmetry": 0.0, "isotope": "181Ta", "quadrupole_coupling_size_MHz": 130, "highest_NQR_line_MHz": 27.9}, "Ta2": {"Vzz_1e21_V_per_m2": 32.5, "asymmetry": 0.38, "isotope": "181Ta", "quadrupole_coupling_size_MHz": 2492, "highest_NQR_line_MHz": 526}, "O1": {"Vzz_1e21_V_per_m2": -1.96, "asymmetry": 0.0, "Vzz_axis": "along c", "isotope": "17O", "quadrupole_coupling_size_MHz": 1.21, "highest_NQR_line_MHz": 0.364}, "O2": {"Vzz_1e21_V_per_m2": 2.65, "asymmetry": 0.49, "Vzz_axis": "at 14° to its shortest bond (to Ta)", "isotope": "17O", "quadrupole_coupling_size_MHz": 1.64, "highest_NQR_line_MHz": 0.471}, "O3": {"Vzz_1e21_V_per_m2": -1.42, "asymmetry": 0.47, "Vzz_axis": "at 80° to its shortest bond (to Ta)", "isotope": "17O", "quadrupole_coupling_size_MHz": 0.881, "highest_NQR_line_MHz": 0.254}}}, "ground_state": {"method": "r²SCAN", "program": "dft", "energy_above_hull_meV_per_atom": 0, "magnetic_order": "none"}, "notes_on_the_results": {"notes": ["By Löwdin's projections, O1's p orbital along the axis of Vzz holds 1.71 electrons, and the two across it 1.63 each on average; O2's p orbital along the axis of Vzz holds 1.60 electrons, and the two across it 1.69 each on average; O3's p orbital along the axis of Vzz holds 1.69 electrons, and the two across it 1.65 each on average. These counts move charge from anions to cations, so they compare only between sites with like neighbours, and to about 0.03 electron. In our tests an imbalance of under 0.2 electron followed the gradient poorly."]}, "run_times": {"this_property": ["r²SCAN single point with electric field gradients (34 atoms, 100 k-points): 7 s on 16 vCPUs (AMD EPYC).", "r²SCAN single point (34 atoms, 100 k-points): 10 s on 16 vCPUs (AMD EPYC).", "Together these used 4.5 vCPU-minutes."]}}